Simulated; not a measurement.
{"material": "amorphous SiO₂/largely crystalline HfO₂ with an oxide layer of Mo", "family": "dipole layers between amorphous silica and largely crystalline hafnia", "design": {"dopant": "Mo", "codopant": null, "share": 50}, "added_cations_1e14_per_cm2": {"Mo": 7.26}, "method": "Learned potentials made this structure. NEP89 quenched the two films, and PET-MAD relaxed them, and then, with every mass set to 25 u, melted the middle of the stack at 5000 K, held it at 3200 K for 4.5 ps, cooled it to 1400 K in 9 ps and then to 100 K, and relaxed it. r²SCAN at 500 eV (PAW, Γ point, dipole correction) then relaxed it for up to 12 steps, towards 0.12 eV/Å. Atoms tagged 0 stayed where the potentials put them, and those tagged 2 moved as one body. The undoped stacks' and crystalline oxides' values were calculated beforehand in the DFT code, with the same PAW files. A threshold shift is the vacuum step of a blank, which is the same stack with a layer of HfO₂, less this stack's.", "check_against_measurements": "This method missed its check: for six elements, differences between mean shifts were 0.32 V off, where 0.25 was allowed and predicting no change gives 0.44. That supports a large change's direction, and not its size. The other quantities are unchecked. No measured shift was compared for Mo.", "limits": "There is no silicon channel, gate metal or fixed charge, and the layer was put at the interface by hand. The potentials have no explicit long-range electrostatics. PET-MAD's energies favour large dipoles more than r²SCAN's do, so it probably exaggerates differences between layers. The slab's free faces can set its gap. The melt's height is fixed by an assumed volume for each oxide, which the added thickness mostly repeats.", "note": "This is one small glass. Its step scatters from glass to glass by 0.6 to 1.2 V, depending on the layer, so only the mean of many is a prediction. A state's shares are as the DFT code divides it among the atoms, and another division would give other shares.", "zero_of_the_shifts": "The blank only adds HfO₂ to HfO₂, which should shift nothing, yet its vacuum step lies 0.26 ± 0.05 V from that of the stack with no layer, for an unknown cause. So the zero of these shifts is unsure by about that much, and those from the blank were mostly more negative than the measured ones. This layer's mean shift is negative from the blank and positive from the stack with no layer, so the calculation doesn't show which way it moves a threshold.", "threshold_shift_of_all_cells_V": {"mean": -0.252, "standard_error": 0.083, "cells": 124, "mean_from_the_stack_with_no_layer": 0.008}, "r2SCAN": {"vacuum_step_hafnia_less_silica_eV": -0.443, "slab_gap_eV": 2.272, "highest_filled_state_shares": {"O": 0.95, "Si": 0.0, "Hf": 0.04, "Mo": 0.0}, "lowest_empty_state_shares": {"O": 0.38, "Si": 0.0, "Hf": 0.04, "Mo": 0.57}, "threshold_shift_V": -0.291, "largest_force_left_eV_per_angstrom": 0.102, "dopants": {"Mo": {"effective_coordination_number": 3.95, "oxygen_bond_angstrom": 1.787, "share_of_its_oxygens_on_Si": 0.17, "share_of_its_oxygens_on_Hf": 0.58}}, "Si_O_Si_bridges": 45, "oxygens_on_one_Si": 6, "O_O_bonds": 0}, "structure_from_the_learned_potentials": {"cell_angstrom": [10.5, 10.5, 31.0], "elements": "O O Si O O O O O O O Si O O O Si Si O O Si Si O O Si Si O O Si O Si Si O Si Si Si Si Si O Si Si O Si O Si O O O O O Si O O O O O O Si O O O O O O O Si O O Si O O O O O O Hf Hf Hf O O O Hf O O O O O Hf O O O Hf Hf Hf O O O Hf O O O O O Hf O O O O O O O Hf O O O O Hf O Hf O O Hf Hf O O O Hf O O O O O Hf O Hf Hf Hf Hf O Hf O O O Hf O Hf O Mo Mo O O O Mo Mo O O O Mo Mo O O O O O O O O Mo O O O O O O O O O Mo", "tags": "10100010110100101111011010000011100011111111101011110000100000100001011122112221211122111112122221211212212122121111121221112222222111121112222111111111111111111111111111111111", "positions_angstrom": [[8.382, 8.798, 10.118], [10.096, 2.97, 6.204], [1.154, 9.548, 11.44], [10.276, 7.886, 8.327], [8.275, 9.634, 7.684], [0.673, 5.413, 7.445], [8.19, 4.528, 10.579], [6.567, 9.819, 5.539], [1.14, 6.309, 9.892], [1.188, 0.204, 12.568], [7.968, 6.648, 6.553], [6.169, 6.152, 13.453], [10.433, 0.871, 7.748], [6.603, 4.826, 8.545], [6.393, 7.181, 12.196], [10.237, 1.318, 6.194], [4.942, 3.161, 13.406], [9.851, 4.708, 13.356], [7.832, 1.432, 11.74], [2.304, 5.515, 10.686], [8.426, 7.992, 5.697], [3.712, 2.238, 11.262], [5.153, 2.733, 11.84], [3.906, 7.888, 8.103], [3.612, 6.428, 10.882], [9.047, 0.356, 5.569], [1.273, 0.52, 8.579], [5.052, 3.951, 6.723], [8.095, 9.594, 6.071], [8.754, 8.41, 8.635], [5.65, 3.972, 10.939], [3.856, 8.016, 11.048], [3.13, 2.676, 9.804], [2.573, 0.771, 6.039], [4.541, 2.48, 7.174], [5.128, 10.182, 6.204], [2.518, 8.708, 11.625], [9.91, 3.203, 12.755], [8.74, 8.962, 11.673], [7.795, 7.948, 12.502], [6.692, 4.949, 10.167], [5.132, 8.206, 12.034], [1.288, 1.067, 13.922], [2.696, 4.221, 9.832], [1.859, 5.148, 12.189], [2.347, 10.496, 7.475], [6.223, 1.515, 11.798], [4.578, 6.407, 7.954], [9.15, 3.326, 10.092], [10.356, 3.266, 11.181], [6.478, 6.427, 10.766], [8.344, 1.912, 10.258], [7.896, 7.128, 8.122], [5.435, 1.147, 6.886], [3.135, 2.264, 6.378], [9.962, 4.317, 7.166], [8.374, 10.469, 12.108], [4.354, 2.448, 8.78], [2.32, 7.533, 7.864], [6.473, 6.124, 6.196], [8.878, 5.3, 6.443], [1.109, 0.936, 5.359], [4.134, 8.573, 9.554], [0.96, 6.769, 8.339], [9.624, 3.639, 8.613], [4.681, 8.892, 7.089], [5.628, 5.337, 7.346], [1.851, 1.851, 9.301], [3.78, 10.468, 5.28], [10.327, 8.676, 11.811], [0.945, 7.095, 14.263], [1.015, 10.042, 9.875], [5.796, 5.671, 23.71], [7.051, 2.169, 25.291], [6.75, 8.176, 17.876], [5.234, 2.487, 21.066], [8.519, 5.673, 23.896], [5.797, 2.169, 23.709], [5.759, 0.42, 25.666], [10.233, 7.42, 18.397], [5.757, 7.426, 25.665], [0.161, 8.579, 20.058], [1.919, 7.703, 18.113], [5.461, 5.912, 20.106], [0.504, 3.921, 25.657], [9.635, 7.421, 24.184], [8.457, 9.424, 19.525], [9.768, 7.627, 22.116], [5.906, 8.924, 19.59], [2.994, 0.465, 19.77], [6.852, 0.292, 19.225], [7.053, 9.168, 25.291], [5.194, 3.402, 19.28], [3.271, 2.172, 23.905], [5.799, 9.166, 23.708], [9.633, 3.921, 24.183], [0.505, 0.42, 25.658], [1.516, 0.464, 21.291], [8.521, 9.17, 23.897], [4.451, 4.13, 22.075], [4.894, 7.246, 17.739], [4.383, 7.424, 24.195], [8.318, 7.081, 18.221], [8.2, 7.419, 25.714], [2.945, 3.921, 25.717], [4.598, 7.27, 22.118], [5.757, 3.923, 25.666], [1.769, 4.423, 21.624], [8.198, 3.921, 25.709], [1.796, 9.17, 25.291], [9.865, 3.864, 22.106], [0.503, 7.421, 25.658], [6.943, 3.789, 21.574], [7.419, 1.984, 20.168], [6.65, 5.806, 21.677], [9.648, 10.392, 22.004], [1.136, 2.487, 21.568], [0.547, 5.665, 23.701], [1.854, 4.558, 14.954], [1.797, 5.669, 25.29], [7.052, 5.671, 25.291], [1.274, 3.432, 17.887], [4.604, 0.497, 22.109], [1.398, 0.613, 18.341], [9.634, 0.422, 24.185], [3.269, 9.174, 23.905], [2.944, 0.422, 25.72], [3.269, 5.673, 23.904], [0.544, 2.169, 23.703], [8.2, 0.42, 25.712], [4.385, 0.422, 24.196], [5.002, 0.863, 19.669], [4.819, 5.027, 18.344], [1.274, 8.957, 21.625], [5.25, 9.147, 21.501], [4.385, 3.924, 24.194], [3.034, 5.337, 19.406], [3.378, 5.7, 21.322], [6.776, 7.734, 15.807], [0.546, 9.166, 23.703], [8.517, 2.17, 23.897], [1.798, 2.171, 25.289], [2.943, 7.421, 25.718], [0.123, 5.736, 21.518], [0.367, 5.974, 17.013], [0.152, 0.332, 17.107], [1.63, 5.078, 17.942], [9.297, 1.25, 17.519], [2.84, 1.29, 14.311], [3.638, 9.922, 17.894], [6.813, 6.066, 15.24], [8.593, 9.116, 21.284], [0.614, 0.495, 15.293], [5.992, 5.106, 16.497], [3.178, 5.272, 17.036], [1.013, 5.472, 13.811], [3.389, 8.279, 17.313], [10.179, 9.137, 17.188], [8.472, 2.461, 12.836], [0.541, 2.447, 13.6], [5.588, 0.809, 14.97], [8.55, 5.516, 20.909], [7.24, 7.805, 21.686], [3.194, 8.371, 15.637], [8.417, 5.593, 15.279], [4.452, 2.037, 14.846], [8.418, 4.065, 18.821], [7.122, 10.237, 21.467], [6.938, 10.06, 17.427], [1.855, 7.005, 21.738], [4.382, 2.822, 16.349], [3.018, 2.308, 20.622], [3.204, 9.166, 20.704], [0.458, 5.786, 19.514], [10.147, 2.479, 20.192], [8.564, 3.475, 20.383]]}, "structure_after_r2SCAN": {"cell_angstrom": [10.5, 10.5, 31.0], "elements": "O O Si O O O O O O O Si O O O Si Si O O Si Si O O Si Si O O Si O Si Si O Si Si Si Si Si O Si Si O Si O Si O O O O O Si O O O O O O Si O O O O O O O Si O O Si O O O O O O Hf Hf Hf O O O Hf O O O O O Hf O O O Hf Hf Hf O O O Hf O O O O O Hf O O O O O O O Hf O O O O Hf O Hf O O Hf Hf O O O Hf O O O O O Hf O Hf Hf Hf Hf O Hf O O O Hf O Hf O Mo Mo O O O Mo Mo O O O Mo Mo O O O O O O O O Mo O O O O O O O O O Mo", "tags": "10100010110100101111011010000011100011111111101011110000100000100001011122112221211122111112122221211212212122121111121221112222222111121112222111111111111111111111111111111111", "positions_angstrom": [[8.387, 8.797, 10.114], [10.096, 2.97, 6.204], [1.158, 9.598, 11.451], [10.276, 7.886, 8.327], [8.275, 9.634, 7.684], [0.673, 5.413, 7.445], [8.164, 4.477, 10.577], [6.567, 9.819, 5.539], [1.134, 6.296, 9.889], [1.12, 0.288, 12.547], [7.968, 6.648, 6.553], [6.18, 6.218, 13.494], [10.433, 0.871, 7.748], [6.603, 4.826, 8.545], [6.397, 7.187, 12.2], [10.237, 1.318, 6.194], [5.029, 3.119, 13.36], [9.683, 4.751, 13.249], [7.87, 1.392, 11.712], [2.267, 5.535, 10.766], [8.426, 7.992, 5.697], [3.74, 2.155, 11.248], [5.183, 2.679, 11.8], [3.906, 7.888, 8.103], [3.572, 6.466, 10.919], [9.047, 0.356, 5.569], [1.273, 0.52, 8.579], [5.052, 3.951, 6.723], [8.095, 9.594, 6.071], [8.754, 8.41, 8.635], [5.625, 3.934, 10.894], [3.854, 8.05, 11.062], [3.134, 2.666, 9.825], [2.573, 0.771, 6.039], [4.541, 2.48, 7.174], [5.128, 10.182, 6.204], [2.547, 8.801, 11.642], [9.907, 3.246, 12.701], [8.769, 8.941, 11.668], [7.823, 7.92, 12.48], [6.677, 4.928, 10.17], [5.153, 8.228, 12.018], [1.299, 1.195, 13.873], [2.694, 4.205, 9.977], [1.774, 5.288, 12.282], [2.347, 10.496, 7.475], [6.263, 1.475, 11.729], [4.578, 6.407, 7.954], [9.146, 3.3, 10.076], [10.368, 3.292, 11.136], [6.466, 6.396, 10.789], [8.392, 1.861, 10.23], [7.896, 7.128, 8.122], [5.435, 1.147, 6.886], [3.135, 2.264, 6.378], [9.962, 4.317, 7.166], [8.396, 10.437, 12.111], [4.354, 2.448, 8.78], [2.32, 7.533, 7.864], [6.473, 6.124, 6.196], [8.878, 5.3, 6.443], [1.109, 0.936, 5.359], [4.134, 8.573, 9.552], [0.96, 6.769, 8.339], [9.624, 3.639, 8.613], [4.681, 8.892, 7.089], [5.628, 5.337, 7.346], [1.853, 1.867, 9.278], [3.78, 10.468, 5.28], [10.358, 8.678, 11.786], [0.574, 7.256, 14.186], [1.019, 10.056, 9.874], [5.81, 6.092, 23.646], [7.065, 2.59, 25.228], [6.731, 8.555, 17.82], [5.231, 2.892, 20.993], [8.533, 6.094, 23.833], [5.811, 2.59, 23.646], [5.773, 0.841, 25.602], [10.186, 7.787, 18.365], [5.771, 7.847, 25.602], [0.088, 8.992, 20.034], [1.924, 8.131, 18.066], [5.509, 6.338, 20.014], [0.518, 4.342, 25.594], [9.649, 7.842, 24.121], [8.425, 9.798, 19.404], [9.78, 8.029, 22.057], [5.879, 9.307, 19.504], [2.985, 0.881, 19.694], [6.852, 0.7, 19.142], [7.067, 9.589, 25.228], [5.166, 3.81, 19.213], [3.285, 2.593, 23.842], [5.813, 9.587, 23.644], [9.648, 4.342, 24.12], [0.519, 0.842, 25.595], [1.519, 0.876, 21.242], [8.535, 9.591, 23.834], [4.472, 4.566, 22.003], [4.853, 7.659, 17.594], [4.397, 7.845, 24.132], [8.288, 7.423, 18.183], [8.214, 7.84, 25.651], [2.96, 4.342, 25.654], [4.615, 7.683, 22.045], [5.772, 4.344, 25.603], [1.777, 4.839, 21.559], [8.212, 4.342, 25.646], [1.81, 9.591, 25.228], [9.874, 4.271, 22.04], [0.518, 7.842, 25.595], [6.944, 4.197, 21.499], [7.4, 2.408, 20.068], [6.65, 6.213, 21.609], [9.631, 10.785, 21.915], [1.136, 2.897, 21.505], [0.561, 6.086, 23.638], [1.469, 4.818, 15.107], [1.811, 6.09, 25.226], [7.066, 6.092, 25.227], [1.199, 3.854, 17.953], [4.617, 0.918, 22.045], [1.329, 0.976, 18.291], [9.648, 0.843, 24.122], [3.283, 9.595, 23.842], [2.959, 0.843, 25.657], [3.283, 6.094, 23.84], [0.558, 2.59, 23.64], [8.214, 0.841, 25.649], [4.399, 0.843, 24.133], [4.993, 1.249, 19.604], [4.824, 5.438, 18.3], [1.271, 9.375, 21.576], [5.257, 9.569, 21.42], [4.399, 4.345, 24.131], [3.034, 5.802, 19.336], [3.371, 6.121, 21.266], [6.854, 7.974, 15.748], [0.56, 9.587, 23.64], [8.531, 2.591, 23.834], [1.812, 2.592, 25.226], [2.957, 7.842, 25.655], [0.127, 6.145, 21.468], [0.365, 6.394, 16.999], [0.089, 0.676, 17.061], [1.636, 5.476, 17.897], [9.24, 1.625, 17.418], [2.859, 1.348, 14.234], [3.609, 10.383, 17.784], [6.884, 6.289, 15.261], [8.62, 9.494, 21.174], [0.578, 0.732, 15.251], [6.035, 5.372, 16.525], [3.188, 5.495, 16.967], [0.752, 5.626, 13.817], [3.356, 8.73, 17.226], [10.09, 9.494, 17.17], [8.522, 2.414, 12.803], [0.633, 2.619, 13.519], [5.596, 0.694, 14.864], [8.557, 5.895, 20.836], [7.264, 8.208, 21.604], [3.068, 8.79, 15.557], [8.491, 5.804, 15.283], [4.52, 1.98, 14.783], [8.491, 4.433, 18.74], [7.131, 10.64, 21.329], [6.908, 10.422, 17.346], [1.859, 7.432, 21.672], [4.526, 2.781, 16.271], [3.012, 2.718, 20.545], [3.199, 9.589, 20.628], [0.477, 6.211, 19.481], [10.139, 2.84, 20.161], [8.575, 3.883, 20.319]]}, "run_times": ["melt and quench of 2 cells with the learned potential PET-MAD, 64 runs (176 atoms): 2,245 to 7,920 s each on 4 vCPUs (AMD EPYC, Intel Xeon).", "r²SCAN relaxation, 128 runs (176 atoms): 134 to 1,519 s each on 16 vCPUs (AMD EPYC, Intel Xeon).", "HSE06 single point, 4 runs (176 atoms): 613 to 1,022 s each on 16 vCPUs (AMD EPYC, Intel Xeon)."]}